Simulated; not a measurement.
{"formula": "K2Tl2Se2S", "space_group": "C2/m", "property": "electric field gradients and quadrupole couplings", "method": {"name": "r²SCAN+rVV10", "program": "dft", "known_error": "In our tests on 74 crystals, 83 quadrupole couplings of various elements lay typically 10% from the measured ones, and within 25% four times in five, though small ones can be far off."}, "notes": ["The gradients are for atoms at rest. Vzz is the tensor's principal value of largest size. A coupling is the size of eQVzz/h, for the isotope's tabulated quadrupole moment Q (Stone, IAEA, INDC(NDS)-0833, 2021).", "Spin–orbit coupling is left out, which can move the gradients at and beside Tl. In our tests it moved some heavy elements' by next to nothing, and Bi's in Bi₂Se₃ by over half.", "We haven't compared a gradient at Tl with measurement, so the known error doesn't cover it."], "caution": "Some of these results are doubtful; see the notes after them.", "values": {"sites": {"K": {"Vzz_1e21_V_per_m2": 2.52, "asymmetry": 0.12, "Vzz_axis": "at 85° to its shortest bond (to S)", "isotope": "39K", "quadrupole_coupling_size_MHz": 3.67, "highest_NQR_line_MHz": 1.84}, "Tl": {"Vzz_1e21_V_per_m2": -21.1, "asymmetry": 0.83}, "Se": {"Vzz_1e21_V_per_m2": -7.11, "asymmetry": 0.43}, "S": {"Vzz_1e21_V_per_m2": 24.8, "asymmetry": 0.03, "isotope": "33S", "quadrupole_coupling_size_MHz": 41.6, "highest_NQR_line_MHz": 20.8}}}, "structure": {"cell": {"a": 14.758, "b": 4.249, "c": 8.162, "beta": 119.08}, "sites": [["K", "4i", 0.4667, 0, 0.2483], ["Tl", "4i", 0.1957, 0, 0.2714], ["Se", "4i", 0.1563, 0, 0.5996], ["S", "2a", 0, 0, 0]], "relaxed_in": "r²SCAN+rVV10", "starting_structure": "a calculated one from the Alexandria database"}, "ground_state": {"method": "r²SCAN+rVV10", "program": "dft", "energy_above_hull_meV_per_atom": 63, "magnetic_order": "none"}, "notes_on_the_results": {"notes": ["Where the asymmetry is near 1, Vzz's sign and axis say little.", "The remaining notes are on the crystal's structure and ground state.", "In r²SCAN+rVV10, a gap as narrow as this crystal's is often half the real one, or less."]}, "run_times": {"this_property": ["r²SCAN+rVV10 single point with electric field gradients (7 atoms, 200 k-points): 29 s on 4 vCPUs (Intel Xeon)."]}}